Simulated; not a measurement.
{"formula": "Al2VO5", "space_group": "Cmcm", "property": "refractive index and optical absorption", "method": {"name": "r²SCAN+U by independent particles, moved to HSE06's gap, without excitons, local fields, phonons or spin–orbit coupling", "program": "dft", "known_error": "We have no test on magnets, and in our tests on 54 other crystals with direct gaps over 1.2 eV, it missed the refractive index measured below the gap by 3% on average."}, "notes": ["HSE06 can hold up moments and open a false gap in a compound that is really a metal, as many with one d electron or a mixed valence are.", "The onsets share the error of HSE06's gap. In our tests on seven magnetic oxides of Ti or V, HSE06's gap was 0.9 to 2.2 eV wider than the measured one.", "Coordinates of k are in the reciprocal axes of the conventional cell.", "The remaining notes are on the crystal's structure and ground state.", "r²SCAN+U can choose the wrong magnetic order, or give one to a crystal that really has none.", "A U can give moments to a compound with one d electron that really has none, as it does the metal SrVO₃, and VO₂, whose ions really pair."], "caution": "Some of these results are doubtful; see the notes after them.", "structure": {"cell": {"a": 3.546, "b": 9.328, "c": 9.71}, "sites": [["Al", "8f", 0, 0.1411, 0.0552], ["V", "4c", 0, 0.8209, 0.25], ["O", "4c", 0, 0.2468, 0.25], ["O", "8f", 0, 0.0451, 0.6158], ["O", "8f", 0, 0.3122, 0.569]], "relaxed_in": "r²SCAN+U (U = 1 eV on V)", "starting_structure": "a calculated one from the Alexandria database"}, "values": {"refractive_index_at_long_wavelengths": 1.97, "electronic_permittivity": 3.87, "refractive_index_at_589_nm": 2.04, "refractive_index_at_589_nm_by_polarisation": {"along a": 2.05, "along b": 2.01, "along c": 2.06}, "birefringence_at_long_wavelengths": 0.048, "birefringence_at_589_nm": 0.066, "abbe_number": null, "onset_of_direct_absorption_at_1_per_μm_eV": 2.43, "onset_above_band_gap_eV": 0.2, "onset_of_direct_absorption_at_10_per_μm_eV": 4.61, "direct_absorption_at_589_nm_per_μm": 0, "efficiency_of_an_ideal_solar_cell_0.5_μm_thick_by_direct_absorption_percent": 11.4}, "ground_state": {"method": "r²SCAN+U", "program": "dft", "energy_above_hull_meV_per_atom": 38, "magnetic_order": "ferromagnetic", "kind_of_order_is_decided_in_this_method": false}, "notes_on_the_results": {"notes": ["Every transition is moved up by 1.52 eV, which makes the least direct gap 2.26 eV, as in HSE06. The band gap in HSE06 is 2.24 eV, and without phonons nothing is absorbed between the two.", "The transition across r²SCAN+U's least direct gap, at the zone-boundary point k = (0, 1, 0), is forbidden or nearly so: its Kane energy 2|p|²/m is under 0.01 eV. The first transition at that point whose mean Kane energy is 1 eV or more lies 2.63 eV higher.", "Some polarisation reaches 1 per μm at 2.32 eV, and at 2.98 eV all of them do, a spread of 0.66 eV. By axis, it is first reached at 2.38 eV along a, 2.56 eV along b and 2.97 eV along c.", "Up to 9 eV, the mean ε₂, smoothed, has 5 peaks, of which the lowest in energy and the most prominent are 0.64 at 3.2 eV, 3.3 at 5.1 eV, 3.1 at 7.2 eV and 4.6 at 8.3 eV.", "The mean index rises by 0.0553 from 656 to 486 nm, for an Abbe number of 18.8, which doesn't count, since the crystal absorbs at or near those wavelengths.", "Sunlight (AM1.5G) offers 10.0 mA/cm² above the band gap of 2.24 eV, of which a film 500 nm thick on a mirror, with no reflection at its front, absorbs 6.4. With only the radiative loss of a perfect absorber with that gap, a film's efficiency would be 11.4%. That is as uncertain as the absorption near the edge.", "The shift exceeds the gap that it corrects, so the strength of the absorption near the edge is uncertain. Where that absorption is strong, the index is uncertain too, even at long wavelengths. In a magnet one shift for all transitions is crude, and those within an ion's own shell, which colour many such crystals, are missing. Its magnetic order, with its orbitals, has less symmetry than the given structure, and so adds to any difference between polarisations. Domains, or warmth, would average that part out.", "The order of its spins splits polarisations that the given structure makes alike, so the spread of the onsets is unsure, and the birefringence may owe something to that order.", "The remaining notes are on the crystal's structure and ground state.", "The magnetic order is undecided, since the lowest states are too close to rank with confidence.", "The gap depends on the order: in r²SCAN+U and on the same k-points, another state, with opposed spins and no net moment, has a gap that is 0.11 eV wider."]}, "run_times": {"this_property": ["HSE06 single point with band energies (16 atoms, 48 k-points, bands at 1 k-point, spin-polarised): 4.9 min on 16 vCPUs (Intel Xeon).", "r²SCAN+U single point with independent-particle optics, 2 runs (16 atoms, 320 k-points, spin-polarised): 42 s (1 k-point for the optics, 30 empty bands) and 4.6 min (50 empty bands) on 16 vCPUs.", "Together these used 2.7 vCPU-hours."]}}